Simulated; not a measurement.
{"formula": "Sc4MgC2Se", "space_group": "P-6m2", "property": "plasma frequency and Fermi velocity", "method": {"name": "r²SCAN", "program": "The DFT code and BoltzTraP2 26.3.1", "known_error": "In our tests on 28 metals, its plasma frequencies missed the measured ones by 13% in the median and were mostly too high, most of all in the magnets Fe and FeSn, at 1.7 and 2.6 times the measured."}, "notes": ["BoltzTraP2 interpolated the bands from 1044 irreducible k-points. The sums over the Fermi surface are at 300 K, without spin–orbit coupling. The plasma frequency is Drude's, unscreened. All electrons are taken to have one mean free path λ, which isn't calculated. Correlations that make electrons heavier are left out.", "These are the figures of the magnetic order that is given, and can change much with that order."], "caution": "Some of these results are doubtful; see the notes after them.", "values": {"plasma_frequency_eV": 1.36, "rms_fermi_velocity_1e5_m_per_s": 2.28, "resistivity_times_mean_free_path_1e-16_ohm_m2": 70.2, "lowest_plasma_frequency_eV": 0.32, "highest_plasma_frequency_eV": 1.64, "resistivity_times_mean_free_path_along_best_axis_1e-16_ohm_m2": 48.1, "resistivity_times_mean_free_path_along_worst_axis_1e-16_ohm_m2": 914}, "structure": {"cell": {"a": 3.424, "c": 14.283}, "sites": [["Sc", "2g", 0, 0, 0.3684], ["Sc", "2h", "1/3", "2/3", 0.1988], ["Mg", "1a", 0, 0, 0], ["C", "2i", "2/3", "1/3", 0.2815], ["Se", "1d", "1/3", "2/3", 0.5]], "relaxed_in": "r²SCAN", "starting_structure": "a calculated one from the Open Quantum Materials Database"}, "ground_state": {"method": "r²SCAN", "program": "dft", "energy_above_hull_meV_per_atom": 29, "magnetic_order": "antiferromagnetic", "kind_of_order_is_decided_in_this_method": false}, "notes_on_the_results": {"notes": ["The plasma frequency is 1.64 eV in the ab plane and 0.32 along c, with a root mean square of 1.36. On their own k-mesh, these sums have 0.25 states per eV and atom at the Fermi level.", "The resistivity times λ is 48.1 × 10⁻¹⁶ Ω m² in the ab plane and 914 along c, with a harmonic mean of 70.2.", "In this method it has few carriers, whose number rests on a slight overlap of the bands, so these figures are only rough.", "The remaining notes are on the crystal's structure and ground state.", "The magnetic order is undecided, since the lowest states are too close to rank with confidence. Each spin is spread over several atoms or lies between them. The spin density's absolute value adds up to 1.02 μB per formula unit, and the moments within atomic spheres, without their signs, to 0.24. The state that counts as parallel spins has a net moment of 1.01 μB per formula unit. DFT often gives a metal weak moments that the real one lacks, so this one's may not be real."]}, "run_times": {"this_property": ["r²SCAN single point with band energies, 3 runs (16 atoms, 392 k-points, spin-polarised): from 5.6 min (bands at 48 k-points) to 7.5 min (bands at 80 k-points) on 4 vCPUs (Intel Xeon), summing to 19 min.", "r²SCAN single point with band energies, 7 runs (16 atoms, 392 k-points, spin-polarised): from 2.3 min to 6.2 min (both of those: bands at 320 k-points) on 16 vCPUs (Intel Xeon), summing to 31 min.", "BoltzTraP2, band interpolation and Boltzmann transport, 5 runs (16 atoms, 20 bands): from 5 s (48 irreducible k-points) to 20 s (1,044 irreducible k-points) on 4 vCPUs (AMD EPYC), summing to 44 s.", "Together these used 9.6 vCPU-hours."]}}